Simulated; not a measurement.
{"material": "amorphous SiZrO₄ on monolayer MoTe₂", "family": "amorphous insulators on monolayer channels", "design": {"channel": "MoTe2", "host": "Zr", "guest": "Si", "share": 0.5, "nitrogen": 0}, "what": "one periodic stack of amorphous SiZrO₄ and monolayer MoTe₂, with two interfaces", "formula": "Mo12Zr24H8O100Si24Te24", "method": "A stack is periodic, with one perfect trigonal prismatic sheet of 12 formula units between the two faces of a film of the insulator. The film was melted and quenched alone by the learned potential PET-MAD, with every mass set to 25 u, and four hydrogens on each face, which extra anions balance (two H₂O in an oxide). Restraints kept it within 21 Å, the anions apart, and each hydrogen on an anion near its face. That potential, with D3's dispersion, laid the sheet on the film and set the stack's height. Then r²SCAN+rVV10 relaxed its atoms for up to about eight steps at Γ, and r²SCAN at one other k-point lined up the sheet and the film's middle by the potentials at their atoms. The insulator's edges are medians over 6 cells of the glass alone, which PET-MAD quenched and r²SCAN relaxed. They are from PBE0 with 1/ε∞ of exact exchange, in one snapshot of PET-MAD's zero-point and 300 K vibrations. The sheet is cut from the 2H crystal, as r²SCAN+rVV10 relaxes that. Its edges are the free sheet's in HSE06, each moved as spin–orbit coupling moves r²SCAN's. The code is our DFT code, but for the crystal, the spin–orbit shifts and the glass's ε∞, which are VASP's.", "check_against_measurements": {"summary": "This method failed its check, against 20 barriers for holes by photoemission on MoS₂ and WS₂ of one or more layers. A change of insulator was 1.31 eV off (root mean square), where 0.5 was allowed and predicting no change gives 1.28. The values were 1.0 eV off, and the worst, one each of TiO₂ and ZnO, 2.5 eV. Three changes of channel on silica were 0.95 eV off, against 0.57. Six conduction edges by internal photoemission were from 0.4 eV too low to 1.4 eV too high. These figures are from before hydrogen was tethered to the anions in the melt. The channel's gap, which the barrier for electrons subtracts, is unchecked, as are the density, the permittivity and the bonds.", "properties": {}}, "caveats": ["The barriers rest on the dipoles of the film's faces, which the potential and the assumed amount of hydrogen set, and the standard errors leave that out. The potential feels no long-range field, and nothing keeps a film unpolarised. So a stack's barriers are for the film's middle, between faces whose own can differ by 2 eV. An insulator that is grown on a sheet may meet it quite differently, and its screening of the sheet's gap isn't included.", "A stack has a gap if r²SCAN gives it over 0.3 eV at its one k-point. The others are averaged in, and the mean is unsound if they are the majority.", "By our own rule, a cell is partly crystallised if its cations' strongest Bragg peak is over half a perfect crystal's. Glassy ones have 0.15 to 0.4 of it, and some lie between.", "The hybrid's gaps of these glasses can miss those of real films by about 2 eV either way. Silica's is 9.9 eV against a measured 8.9 (Afanas'ev and Stesmans, 2000).", "The quick quench leaves defects in some films, such as molecules of water, or silicon with under four anions."], "against_photoemission": "This very pair wasn't compared. In the check's SiO₂ on multilayer MoTe₂, the insulator's conduction edge over the channel's valence edge is 0.28 eV below one group's measured value. This design may miss by another amount.", "this_stack": {"electron_barrier_ev": 1.767, "hole_barrier_ev": 4.169, "r2scan_gap_at_one_k_point_ev": 1.53}, "mean_of_all_stacks": {"electron_barrier_ev": 1.732, "hole_barrier_ev": 4.203, "percent_with_a_gap": 100.0}, "partly_crystallised": false, "strongest_bragg_peak_of_the_cations": 0.156, "closest_pair_across_without_hydrogen": {"atoms": "Te–O", "angstrom": 3.02}, "hydrogens_on_no_anion": 0, "oxygens_with_two_or_more_hydrogens": 0, "silicons_with_under_four_anions": 0, "quench_ps": 13.8, "structure_from_learned_potential": {"lattice_angstrom": [[12.271, 0.0, 0.0], [-6.135, 10.627, 0.0], [0.0, 0.0, 27.028]], "sites_fractional": [["Mo", 0.1453, 0.6729, 0.0595], ["Te", 0.8119, 0.3396, 0.9916], ["Te", 0.8115, 0.3402, 0.1249], ["Mo", 0.3122, 0.0071, 0.0589], ["Te", 0.9796, 0.6727, 0.9932], ["Te", 0.9779, 0.6728, 0.1254], ["Mo", 0.1465, 0.1744, 0.0591], ["Te", 0.8127, 0.8417, 0.9931], ["Te", 0.8118, 0.8404, 0.1253], ["Mo", 0.312, 0.5065, 0.0594], ["Te", 0.979, 0.1738, 0.9928], ["Te", 0.9795, 0.1741, 0.1255], ["Mo", 0.4787, 0.842, 0.0592], ["Te", 0.1453, 0.5065, 0.9927], ["Te", 0.1455, 0.5063, 0.1258], ["Mo", 0.4781, 0.34, 0.0581], ["Te", 0.1456, 0.0068, 0.9925], ["Te", 0.1458, 0.007, 0.1254], ["Mo", 0.6445, 0.6749, 0.0588], ["Te", 0.3116, 0.3404, 0.992], ["Te", 0.3135, 0.3405, 0.1255], ["Mo", 0.8121, 0.0079, 0.0592], ["Te", 0.4766, 0.6751, 0.9931], ["Te", 0.4783, 0.6746, 0.1257], ["Mo", 0.6452, 0.1736, 0.0582], ["Te", 0.3111, 0.8398, 0.9929], ["Te", 0.3107, 0.8399, 0.1251], ["Mo", 0.8118, 0.5064, 0.0584], ["Te", 0.4781, 0.1723, 0.9916], ["Te", 0.479, 0.1741, 0.1249], ["Mo", 0.979, 0.8402, 0.0591], ["Te", 0.6451, 0.5078, 0.992], ["Te", 0.645, 0.5076, 0.1236], ["Mo", 0.9783, 0.3401, 0.059], ["Te", 0.6458, 0.0069, 0.9921], ["Te", 0.6456, 0.0081, 0.1253], ["O", 0.6198, 0.0124, 0.8167], ["O", 0.3978, 0.3768, 0.6081], ["O", 0.6105, 0.1181, 0.7278], ["Si", 0.5664, 0.943, 0.577], ["O", 0.2519, 0.785, 0.2722], ["Si", 0.1581, 0.722, 0.3192], ["O", 0.0735, 0.0494, 0.8548], ["O", 0.5719, 0.3468, 0.7921], ["O", 0.0435, 0.6376, 0.534], ["O", 0.3646, 0.917, 0.7869], ["Zr", 0.8561, 0.8801, 0.4678], ["O", 0.3549, 0.3268, 0.8366], ["O", 0.2225, 0.152, 0.5639], ["O", 0.0353, 0.0488, 0.4909], ["Si", 0.7293, 0.5703, 0.3513], ["O", 0.533, 0.626, 0.8756], ["O", 0.4702, 0.2788, 0.5456], ["Zr", 0.2488, 0.1485, 0.8075], ["O", 0.9245, 0.0047, 0.6907], ["O", 0.3563, 0.2211, 0.7412], ["O", 0.391, 0.0272, 0.2975], ["Zr", 0.8557, 0.1746, 0.428], ["Si", 0.9532, 0.0399, 0.7494], ["Zr", 0.5226, 0.3911, 0.7275], ["O", 0.2292, 0.4506, 0.6308], ["Si", 0.7319, 0.8335, 0.5826], ["O", 0.5896, 0.3166, 0.4623], ["O", 0.7715, 0.3161, 0.8104], ["Zr", 0.0944, 0.7638, 0.4827], ["O", 0.1439, 0.2007, 0.3917], ["Si", 0.304, 0.3854, 0.6517], ["O", 0.2081, 0.8163, 0.5954], ["O", 0.741, 0.843, 0.5238], ["Zr", 0.4175, 0.8036, 0.3843], ["O", 0.2352, 0.7001, 0.366], ["O", 0.6483, 0.7704, 0.7172], ["O", 0.1237, 0.4387, 0.5443], ["O", 0.8732, 0.4453, 0.668], ["Si", 0.9991, 0.7745, 0.3769], ["O", 0.6331, 0.2017, 0.24], ["O", 0.0169, 0.8934, 0.4106], ["O", 0.672, 0.5607, 0.5049], ["Zr", 0.5553, 0.1469, 0.6647], ["Si", 0.4005, 0.0698, 0.3553], ["O", 0.0384, 0.5834, 0.3173], ["O", 0.9004, 0.8955, 0.7745], ["O", 0.3738, 0.1535, 0.6323], ["O", 0.4957, 0.5308, 0.4412], ["Zr", 0.4535, 0.0191, 0.8462], ["O", 0.5386, 0.2063, 0.3553], ["O", 0.6726, 0.1508, 0.4399], ["O", 0.6305, 0.0475, 0.5329], ["O", 0.0882, 0.9659, 0.6399], ["O", 0.9982, 0.2828, 0.4704], ["Zr", 0.8907, 0.8792, 0.85], ["O", 0.9572, 0.8085, 0.9], ["Si", 0.3933, 0.5389, 0.4775], ["Zr", 0.7598, 0.1691, 0.7698], ["Zr", 0.6805, 0.3267, 0.4021], ["O", 0.4646, 0.9436, 0.2233], ["Si", 0.0689, 0.2515, 0.354], ["O", 0.7247, 0.2134, 0.6337], ["O", 0.4698, 0.8646, 0.3154], ["O", 0.4743, 0.6811, 0.3673], ["O", 0.1049, 0.5262, 0.4551], ["O", 0.694, 0.5139, 0.409], ["Zr", 0.1712, 0.0793, 0.4388], ["Zr", 0.3201, 0.8212, 0.6519], ["O", 0.635, 0.4529, 0.236], ["O", 0.4, 0.7249, 0.6743], ["O", 0.9193, 0.167, 0.3612], ["Si", 0.6582, 0.3278, 0.8352], ["Si", 0.4615, 0.2204, 0.4902], ["Si", 0.3975, 0.7892, 0.495], ["O", 0.6673, 0.913, 0.6021], ["O", 0.3606, 0.9939, 0.6922], ["O", 0.8726, 0.0895, 0.7779], ["O", 0.4049, 0.4709, 0.695], ["O", 0.6564, 0.6911, 0.6023], ["O", 0.96, 0.8106, 0.5131], ["O", 0.1046, 0.1217, 0.7556], ["O", 0.2503, 0.4274, 0.4679], ["O", 0.4501, 0.8147, 0.5508], ["O", 0.1133, 0.8217, 0.337], ["O", 0.2712, 0.7884, 0.4825], ["Si", 0.2781, 0.9087, 0.7419], ["O", 0.7128, 0.5474, 0.7161], ["Zr", 0.4685, 0.6623, 0.7258], ["O", 0.674, 0.4501, 0.8676], ["O", 0.3942, 0.435, 0.3456], ["Zr", 0.2342, 0.097, 0.6894], ["O", 0.1888, 0.9602, 0.4943], ["Si", 0.0817, 0.6782, 0.5908], ["O", 0.0128, 0.6776, 0.4158], ["O", 0.1939, 0.975, 0.7526], ["Zr", 0.042, 0.5075, 0.3857], ["O", 0.4607, 0.7275, 0.7907], ["O", 0.4015, 0.2548, 0.2776], ["Si", 0.1178, 0.4188, 0.4852], ["O", 0.455, 0.6034, 0.2742], ["Si", 0.4846, 0.5824, 0.3314], ["O", 0.7978, 0.6904, 0.8205], ["O", 0.5736, 0.1987, 0.8653], ["O", 0.2916, 0.1056, 0.3685], ["O", 0.1341, 0.2443, 0.3025], ["O", 0.1295, 0.5879, 0.6168], ["O", 0.8706, 0.2543, 0.7118], ["O", 0.5524, 0.5568, 0.7744], ["Si", 0.6453, 0.5853, 0.4497], ["O", 0.7392, 0.8789, 0.8686], ["O", 0.7126, 0.4358, 0.3311], ["O", 0.7334, 0.727, 0.4309], ["O", 0.4373, 0.5428, 0.533], ["O", 0.1036, 0.3948, 0.3658], ["Zr", 0.8139, 0.5598, 0.6528], ["Zr", 0.5772, 0.5259, 0.5674], ["O", 0.3132, 0.0635, 0.8483], ["Zr", 0.5255, 0.4713, 0.8401], ["Si", 0.9409, 0.9057, 0.6563], ["O", 0.5808, 0.3163, 0.6806], ["O", 0.8665, 0.6926, 0.3479], ["O", 0.6278, 0.6023, 0.3299], ["O", 0.4631, 0.0885, 0.4921], ["O", 0.8725, 0.7685, 0.6829], ["Si", 0.8606, 0.3088, 0.6589], ["Zr", 0.7552, 0.7118, 0.7453], ["O", 0.2105, 0.7758, 0.7128], ["Si", 0.3959, 0.9049, 0.2767], ["Si", 0.5704, 0.0532, 0.4799], ["O", 0.9688, 0.683, 0.6173], ["Si", 0.111, 0.4492, 0.6032], ["O", 0.5075, 0.9056, 0.4592], ["Zr", 0.0816, 0.9745, 0.55], ["O", 0.4004, 0.966, 0.3901], ["Si", 0.3587, 0.2326, 0.5876], ["Zr", 0.5644, 0.8421, 0.8447], ["O", 0.3395, 0.2057, 0.4625], ["O", 0.4931, 0.9753, 0.6194], ["O", 0.9785, 0.3355, 0.6223], ["O", 0.396, 0.6735, 0.465], ["O", 0.2145, 0.2411, 0.6655], ["O", 0.6878, 0.4791, 0.6029], ["O", 0.8589, 0.3641, 0.4001], ["O", 0.4551, 0.8811, 0.8861], ["Zr", 0.2909, 0.2577, 0.3295], ["O", 0.8104, 0.0045, 0.4426], ["Zr", 0.5795, 0.3063, 0.2784], ["O", 0.8815, 0.9028, 0.6011], ["H", 0.4596, 0.6834, 0.2691], ["H", 0.5306, 0.0324, 0.2237], ["H", 0.7064, 0.2364, 0.219], ["H", 0.6082, 0.5144, 0.2356], ["H", 0.5696, 0.6469, 0.9082], ["H", 0.1086, 0.0349, 0.8845], ["H", 0.7836, 0.6167, 0.8395], ["H", 0.0044, 0.7671, 0.8934]]}, "structure_after_r2scan": {"lattice_angstrom": [[12.271, 0.0, 0.0], [-6.135, 10.627, 0.0], [0.0, 0.0, 27.028]], "sites_fractional": [["Mo", 0.1335, 0.6996, 0.0599], ["Te", 0.799, 0.3673, 0.9916], ["Te", 0.7985, 0.3658, 0.1259], ["Mo", 0.2991, 0.0337, 0.059], ["Te", 0.9658, 0.6966, 0.9946], ["Te", 0.9651, 0.6988, 0.1262], ["Mo", 0.1332, 0.2021, 0.0589], ["Te", 0.8014, 0.8679, 0.9922], ["Te", 0.7993, 0.8679, 0.1256], ["Mo", 0.2994, 0.5325, 0.0591], ["Te", 0.9665, 0.2014, 0.9919], ["Te", 0.9657, 0.2004, 0.1253], ["Mo", 0.4644, 0.8685, 0.0586], ["Te", 0.1327, 0.5335, 0.9928], ["Te", 0.1326, 0.5321, 0.1259], ["Mo", 0.4632, 0.3659, 0.0588], ["Te", 0.132, 0.0335, 0.993], ["Te", 0.1324, 0.0341, 0.1254], ["Mo", 0.633, 0.7038, 0.0585], ["Te", 0.2988, 0.3671, 0.9918], ["Te", 0.299, 0.3668, 0.1262], ["Mo", 0.801, 0.0341, 0.0583], ["Te", 0.4647, 0.7019, 0.9928], ["Te", 0.4657, 0.7024, 0.1253], ["Mo", 0.6332, 0.2022, 0.0584], ["Te", 0.297, 0.8668, 0.9922], ["Te", 0.2983, 0.8674, 0.1257], ["Mo", 0.7979, 0.5311, 0.0595], ["Te", 0.4649, 0.2002, 0.9919], ["Te", 0.4659, 0.2006, 0.1254], ["Mo", 0.965, 0.8657, 0.0593], ["Te", 0.6315, 0.5339, 0.9929], ["Te", 0.6306, 0.5359, 0.1239], ["Mo", 0.9646, 0.3666, 0.0589], ["Te", 0.6331, 0.0348, 0.992], ["Te", 0.6344, 0.035, 0.1238], ["O", 0.6202, 0.0083, 0.8152], ["O", 0.4003, 0.3709, 0.6068], ["O", 0.6141, 0.1192, 0.7284], ["Si", 0.57, 0.9367, 0.5778], ["O", 0.252, 0.7728, 0.2729], ["Si", 0.1588, 0.7119, 0.3198], ["O", 0.079, 0.0609, 0.8527], ["O", 0.5762, 0.344, 0.792], ["O", 0.0459, 0.6284, 0.5345], ["O", 0.3678, 0.9123, 0.7856], ["Zr", 0.8604, 0.8706, 0.4694], ["O", 0.3634, 0.3285, 0.8355], ["O", 0.227, 0.1438, 0.5625], ["O", 0.0399, 0.0374, 0.4924], ["Si", 0.7298, 0.56, 0.3508], ["O", 0.5276, 0.6284, 0.8727], ["O", 0.4745, 0.2729, 0.5455], ["Zr", 0.2532, 0.1499, 0.8077], ["O", 0.9258, 0.0003, 0.6891], ["O", 0.3598, 0.2184, 0.7404], ["O", 0.3908, 0.0147, 0.2979], ["Zr", 0.8605, 0.1679, 0.4298], ["Si", 0.9583, 0.0368, 0.7477], ["Zr", 0.527, 0.3881, 0.7284], ["O", 0.2358, 0.4493, 0.6308], ["Si", 0.7335, 0.8235, 0.5831], ["O", 0.5902, 0.3084, 0.4611], ["O", 0.7745, 0.3127, 0.8104], ["Zr", 0.0973, 0.7523, 0.4824], ["O", 0.1454, 0.1899, 0.3929], ["Si", 0.3088, 0.3811, 0.651], ["O", 0.2084, 0.8162, 0.5932], ["O", 0.7399, 0.8285, 0.5241], ["Zr", 0.4182, 0.792, 0.3848], ["O", 0.2351, 0.6905, 0.3668], ["O", 0.6542, 0.7676, 0.7174], ["O", 0.1286, 0.4383, 0.5451], ["O", 0.8783, 0.4444, 0.6694], ["Si", 0.9991, 0.7646, 0.377], ["O", 0.637, 0.1832, 0.2434], ["O", 0.0179, 0.884, 0.4106], ["O", 0.6763, 0.5516, 0.5049], ["Zr", 0.5598, 0.1452, 0.665], ["Si", 0.4039, 0.0594, 0.3555], ["O", 0.0386, 0.5731, 0.3183], ["O", 0.907, 0.8937, 0.773], ["O", 0.3777, 0.1481, 0.6318], ["O", 0.4992, 0.5222, 0.4415], ["Zr", 0.458, 0.0168, 0.8451], ["O", 0.5424, 0.1949, 0.3554], ["O", 0.6761, 0.1429, 0.4406], ["O", 0.6352, 0.0407, 0.5335], ["O", 0.0914, 0.9607, 0.6394], ["O", 0.0037, 0.2776, 0.472], ["Zr", 0.8949, 0.8882, 0.8492], ["O", 0.9618, 0.8236, 0.8997], ["Si", 0.3984, 0.5325, 0.478], ["Zr", 0.7622, 0.1644, 0.7712], ["Zr", 0.6832, 0.318, 0.4016], ["O", 0.4642, 0.9266, 0.2238], ["Si", 0.0719, 0.2414, 0.3552], ["O", 0.73, 0.2125, 0.634], ["O", 0.4689, 0.8525, 0.3166], ["O", 0.4725, 0.6672, 0.3679], ["O", 0.1085, 0.5209, 0.4552], ["O", 0.6973, 0.506, 0.409], ["Zr", 0.1728, 0.0696, 0.4394], ["Zr", 0.3225, 0.8162, 0.6504], ["O", 0.6471, 0.4374, 0.2335], ["O", 0.4061, 0.7238, 0.6724], ["O", 0.9221, 0.1584, 0.363], ["Si", 0.6616, 0.3257, 0.8357], ["Si", 0.4644, 0.2129, 0.4902], ["Si", 0.402, 0.7823, 0.4955], ["O", 0.6699, 0.9045, 0.6023], ["O", 0.3646, 0.9889, 0.6914], ["O", 0.879, 0.0867, 0.7774], ["O", 0.4106, 0.4667, 0.6938], ["O", 0.6594, 0.6815, 0.6039], ["O", 0.9643, 0.801, 0.5137], ["O", 0.1101, 0.1175, 0.752], ["O", 0.2545, 0.4223, 0.469], ["O", 0.4527, 0.8086, 0.5517], ["O", 0.1139, 0.8117, 0.3374], ["O", 0.2747, 0.7786, 0.4825], ["Si", 0.2812, 0.9034, 0.7408], ["O", 0.7173, 0.544, 0.7165], ["Zr", 0.4736, 0.6594, 0.7244], ["O", 0.6784, 0.4496, 0.8671], ["O", 0.3941, 0.4209, 0.3481], ["Zr", 0.2388, 0.0928, 0.6897], ["O", 0.1926, 0.9483, 0.494], ["Si", 0.0851, 0.6751, 0.5907], ["O", 0.0125, 0.6677, 0.4158], ["O", 0.1959, 0.9688, 0.7506], ["Zr", 0.0434, 0.4971, 0.3857], ["O", 0.4601, 0.7234, 0.7876], ["O", 0.4078, 0.2465, 0.2783], ["Si", 0.1225, 0.4147, 0.486], ["O", 0.4467, 0.5813, 0.2751], ["Si", 0.4821, 0.5676, 0.3321], ["O", 0.8006, 0.6937, 0.8219], ["O", 0.5767, 0.1963, 0.8653], ["O", 0.2954, 0.0958, 0.3691], ["O", 0.1354, 0.2329, 0.3035], ["O", 0.1394, 0.5903, 0.6172], ["O", 0.8735, 0.2507, 0.7126], ["O", 0.5582, 0.5558, 0.7741], ["Si", 0.6491, 0.5773, 0.4498], ["O", 0.7395, 0.8816, 0.8651], ["O", 0.7142, 0.4256, 0.3312], ["O", 0.7365, 0.7196, 0.4314], ["O", 0.4435, 0.5378, 0.5334], ["O", 0.1069, 0.3854, 0.3667], ["Zr", 0.8162, 0.5561, 0.6531], ["Zr", 0.5816, 0.5173, 0.5675], ["O", 0.3175, 0.0627, 0.8455], ["Zr", 0.532, 0.4744, 0.8413], ["Si", 0.944, 0.9002, 0.656], ["O", 0.5832, 0.3142, 0.6799], ["O", 0.8668, 0.6835, 0.3476], ["O", 0.6264, 0.5899, 0.33], ["O", 0.4669, 0.0814, 0.4932], ["O", 0.8766, 0.764, 0.6833], ["Si", 0.8649, 0.3072, 0.6602], ["Zr", 0.7595, 0.7085, 0.7465], ["O", 0.2137, 0.7707, 0.7108], ["Si", 0.3962, 0.8924, 0.2769], ["Si", 0.574, 0.0459, 0.4806], ["O", 0.9718, 0.6787, 0.6172], ["Si", 0.1175, 0.4491, 0.6041], ["O", 0.5115, 0.8988, 0.4602], ["Zr", 0.0896, 0.9634, 0.5514], ["O", 0.4025, 0.9556, 0.3909], ["Si", 0.3619, 0.2263, 0.5872], ["Zr", 0.5621, 0.8339, 0.8436], ["O", 0.3406, 0.1959, 0.4633], ["O", 0.498, 0.972, 0.6195], ["O", 0.985, 0.3373, 0.6237], ["O", 0.4024, 0.6675, 0.4657], ["O", 0.2187, 0.2368, 0.6641], ["O", 0.6926, 0.4711, 0.6024], ["O", 0.8617, 0.3549, 0.4009], ["O", 0.4554, 0.877, 0.8839], ["Zr", 0.2934, 0.2454, 0.3286], ["O", 0.819, 0.9994, 0.4456], ["Zr", 0.5855, 0.2948, 0.2768], ["O", 0.8832, 0.8935, 0.6008], ["H", 0.4543, 0.661, 0.2666], ["H", 0.5332, 0.0138, 0.2236], ["H", 0.7076, 0.2139, 0.221], ["H", 0.6278, 0.5017, 0.2244], ["H", 0.5321, 0.6355, 0.9085], ["H", 0.1086, 0.053, 0.8852], ["H", 0.7909, 0.6231, 0.8419], ["H", 0.0119, 0.7837, 0.8974]]}, "definitions": "The barrier for holes is the channel's valence edge less the insulator's, and that for electrons is the insulator's conduction edge less the channel's. By our own rule, the glass's valence edge passes over one filled level for every 20 anions, which in oxides usually puts it 0.2 to 0.7 eV under the highest, and with nitrogen can put it further. Its conduction edge passes over up to as many empty levels that are spread over fewer than ten atoms.", "run_times": ["r²SCAN and HSE06 on the channel in our DFT code, 2 runs (3 to 12 atoms): 17 to 235 s each on 16 vCPUs (AMD EPYC, Intel Xeon).", "melt, quench and vibrations of the glass with PET-MAD, 6 runs (108 atoms): 3,154 to 3,234 s each on 4 vCPUs (AMD EPYC).", "r²SCAN relaxation of the glass in our DFT code, 6 runs (108 atoms): 109 to 678 s each on 16 vCPUs (AMD EPYC, Intel Xeon).", "levels of the glass in our DFT code, once with HSE06 and twice with dielectric-dependent PBE0, 6 runs (108 atoms): 219 to 726 s each on 16 vCPUs (AMD EPYC, Intel Xeon).", "melt and quench of the film with PET-MAD, 16 runs (156 atoms): 1,976 to 2,989 s each on 4 vCPUs (AMD EPYC).", "relaxation of the sheet on the film with PET-MAD and D3, 16 runs (192 atoms): 530 to 849 s each on 4 vCPUs (AMD EPYC).", "r²SCAN+rVV10 relaxation of the stack in our DFT code, 16 runs (192 atoms): 101 to 195 s each on 16 vCPUs (AMD EPYC, Intel Xeon)."]}